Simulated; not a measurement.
{"formula": "MgCoSi2O6", "space_group": "C2/c", "property": "altermagnetism and spin splitting", "method": {"name": "r²SCAN+U (U = 2.3 eV on Co)", "program": "dft", "known_error": "Its classing of a given order agreed with a second analysis for all 137 antiferromagnets in our tests, so it is as sure as the calculated order and structure."}, "notes": ["The remaining notes are on the crystal's structure and ground state.", "In our tests on oxides, the gap in r²SCAN with a U missed measured ones by 0.5 eV on average, and was about as often too wide as too narrow.", "r²SCAN+U can choose the wrong magnetic order, or give one to a crystal that really has none."], "structure": {"cell": {"a": 10.072, "b": 8.788, "c": 5.342, "beta": 112.36}, "sites": [["Mg", "4e", 0, 0.2407, 0.25], ["Co", "4e", 0, 0.5964, 0.25], ["Si", "8f", 0.2068, 0.0896, 0.7038], ["O", "8f", 0.1197, 0.405, 0.1674], ["O", "8f", 0.1215, 0.2466, 0.6524], ["O", "8f", 0.1514, 0.026, 0.3869]], "relaxed_in": "r²SCAN+U (U = 2.3 eV on Co)", "starting_structure": "a calculated one from the Alexandria database"}, "values": {"is_altermagnet": false, "largest_spin_moment_within_a_sphere_μB": 2.62}, "ground_state": {"method": "r²SCAN+U", "program": "dft", "energy_above_hull_meV_per_atom": 25, "magnetic_order": "antiferromagnetic"}, "notes_on_the_results": {"notes": ["In the calculated order, spins are parallel out to 5.34 Å, and opposed in all of the Co–Co pairs at 5.44 Å and in all at 6.68 Å. The real crystal's pattern can be another.", "It isn't an altermagnet, since a translation takes one spin's atoms to the other's, which makes the two spins' bands the same at every k-point. None of the orders that were searched is one.", "The remaining notes are on the crystal's structure and ground state.", "The crystal lies 25 meV per atom above another structure of this formula, one from the Materials Project in space group Pbca."]}}